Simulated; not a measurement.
{"formula": "Sn(AsO4)F", "space_group": "Pnma", "property": "lattice thermal conductivity", "of": {"temperature_K": 600}, "method": {"name": "the phonons' Boltzmann equation by relaxation times, with three-phonon and isotope scattering, and wave-like tunnelling between branches, on forces from r²SCAN", "program": "The DFT code and phono3py 4.13, with our own scripts for the force constants", "known_error": "In our tests near 300 K, some in PBEsol, crystals that were too anharmonic for this method or had imaginary modes came out at 0.3 to 4 times the measured value."}, "notes": ["The crystal is taken as perfectly ordered, and any mixing of its elements on one kind of site, as in a solid solution, would usually lower the conductivity, and greatly if their masses differ widely.", "An element's sites are numbered in the order in which the structure lists them.", "Wavevectors q are in the reciprocal axes of the conventional cell.", "The values leave out spin–orbit coupling.", "The remaining notes are on the crystal's structure and ground state.", "The gap in r²SCAN is typically 20 to 30% too narrow, by our tests."], "caution": "Some of these results are doubtful; see the notes after them.", "values": {"conductivity_W_per_m_K": null}, "structure": {"cell": {"a": 7.867, "b": 6.596, "c": 7.503}, "sites": [["Sn", "4c", 0.1234, 0.25, 0.2479], ["As", "4c", 0.3732, 0.25, 0.8711], ["O", "4c", 0.0532, 0.25, 0.5062], ["O", "4c", 0.1934, 0.25, 0.9911], ["O", "8d", 0.1262, 0.5519, 0.2312], ["F", "4c", 0.3732, 0.25, 0.3324]], "relaxed_in": "r²SCAN", "starting_structure": "a guess, made by putting other elements into another crystal's structure, and relaxing or resizing it with learned potentials"}, "ground_state": {"method": "r²SCAN", "program": "dft", "energy_above_hull_meV_per_atom": 0, "magnetic_order": "none"}, "notes_on_the_results": {"notes": ["The conductivity isn't settled, since the fitted force constants give imaginary phonons, among them one of 22i cm⁻¹ at q = (0, 0, 1/3) (in the Brillouin zone of Pnma), with 74% of its kinetic energy on O (37% on O3 and 26% on O1) and 13% on F, so the crystal may be unstable at 0 K in this method, though the error from the fit or the k-points can be as large in a soft mode.", "With the imaginary modes simply left out, phono3py gives 1.8 W/(m K) at 600 K, as a mean over directions, with principal values from 1.0 to 2.6. That is by relaxation times and tunnelling, and without four-phonon scattering. It may be far off, and counts as no value. In our test in DFT, five real crystals with modes of up to 110i cm⁻¹ came out at 0.3 to 1.9 times their measured conductivities.", "In its harmonic spectrum, by frozen waves, a mode at Γ or on the zone's boundary is too soft, beside the calculation's noise, to be sure of its frequency or that it's real."]}, "run_times": {"this_property": ["Drawing of randomly displaced supercells: 2 s on 4 vCPUs (AMD EPYC).", "r²SCAN single point, 54 runs: from 10 s (112 atoms, 2 k-points) to 43 s (140 atoms, 2×2×2 k-mesh) on 16 vCPUs (AMD EPYC), summing to 15 min.", "r²SCAN DFPT permittivity and Born charges with their ground state (28 atoms, 36 k-points, further k-points of its own for the field's response): 40 s on 16 vCPUs (AMD EPYC).", "phono3py, harmonic phonons, after a fit of force constants to given forces (28 atoms, 175 q-points): 1.9 min on 16 vCPUs (AMD EPYC).", "phono3py, phonon Boltzmann transport by relaxation times with three-phonon scattering, after a fit of force constants to given forces (28 atoms, 175 q-points): 4.3 min on 16 vCPUs (AMD EPYC).", "Together these used 5.9 vCPU-hours."]}}